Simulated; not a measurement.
{"film": "amorphous sp²-bonded BN", "guest": "Ti", "charge": "0", "method": "Plane-wave PAW DFT in our DFT code, at Γ, in fixed periodic cells with one added atom of the guest. Many starts were proposed by a learned potential, and r²SCAN found every structure here, with a cutoff of 330 eV, coarse grids and a held total spin. Energies are single points at those structures, with a free spin and the program's search for lower electronic states, in r²SCAN, r²SCAN+rVV10 and PBEsol at 570 eV, and in HSE06 and DD-PBE0 at 510 eV. (The cutoffs are smooth, and the program's warnings quote their upper ends, 10% higher.) Another method may prefer another site, spin or path than r²SCAN's. DD-PBE0 is PBE0 with 1/ε∞ of exact exchange, here 0.27. A full shell with a wide gap was tested for a magnetic state only in r²SCAN. There is no spin–orbit coupling, and no thermal or zero-point term. A cell's highest filled and lowest empty Kohn–Sham levels are given where they lie at the guest, shifted for its images, which can put them outside the gap.", "cells": "The film is modelled by 5 periodic cells, with no surface, which were chosen from 12 for a low energy and a wide gap. Each was built from chosen groups, with no dangling bond, by Wooten, Winer and Weaire's bond switching on our own rough springs, at a chosen 2.1 g/cm³, so its chemistry is assumed, and a deposited film has more defects. The learned potential PET-MAD-S 1.6 then relaxed each, with or without a brief anneal, and kept whichever of 20 or more local disturbances lowered it, and r²SCAN+rVV10 relaxed it to zero stress. This record uses 3 of them.", "check_against_measurements": "This film and charge haven't been checked. In the method's main check, which it missed, singly charged ions' barriers in SiO₂ and As₂Se₃ were about a quarter too low. Six looser comparisons were from 56% too low to 31% too high, and four disputed or doubtful measurements were missed by factors of 2 to 9.", "known_errors": "Cells' barriers scatter by a median 21% of their mean. A missed chain leaves a barrier too high, and a missed site too low. Searched twice as hard from another seed, 11 barriers under 2.8 eV moved by a mean of 7% (37% at worst). Higher ones are usually too high: 11 moved by a mean of 12% (39% at worst), mostly downwards. The RPA, at r²SCAN's structures, differed from 113 full shells' barriers by a mean of 4%, and VASP's r²SCAN from 14 barriers by 1%. In cells four times as large, 9 barriers at charge +1 moved by a mean of 1.4%, and 3 other saddles weren't found again. Real films have rarer and deeper traps, and other defects, than a few small cells do.", "film_alone": {"atoms_in_a_cell": {"B": 66, "N": 66}, "density_g_per_cm3": 2.14, "r²SCAN_permittivity_at_Γ_as_a_median_of_three_cells": {"static": 5.74, "optical": 3.69}, "gap_at_Γ_eV": {"r²SCAN": 2.53, "r²SCAN+rVV10": 2.5, "PBEsol": 1.99, "HSE06": 3.39, "DD-PBE0": 4.33}, "flaws_summed_over_these_cells": {"B with 4 bonds": 2}}, "definitions": "A cell's barrier is the highest top on the lowest chain of hops found that takes the guest from its lowest site to a site at least 10 Å away, and counts from the lowest site. The search, in r²SCAN, pulled the guest from the low sites in many directions, ran elastic bands between some of them, converged the saddles that mattered, and relaxed to both sides of each. The other methods were run only at the first site and r²SCAN's one or two highest tops, so they can miss their own highest. It's that atom's own barrier, with no field and no other defect. The charge is the whole cell's, and the barrier has no correction for its images. The film's strain energy is that of its atoms as they stand, with the guest taken away, over the untouched film. Its lasting change compares the last site with the first, each emptied and relaxed. Two of the film's atoms count as bonded up to 0.33 Å over their covalent radii's sum, unless both are Si, Ge, B or P and they share two or more N, O or C neighbours. A bond is listed as broken or made only if their distance also changes by over 0.5 Å, and a metal's contacts with metals, Si or Ge aren't listed.", "this_charge's_mean_energy_over_the_stablest_at_mid-gap_eV": {"r²SCAN": 0.0, "HSE06": 0.0}, "methods_spread_percent_of_r²SCAN's": 8, "methods_agree_on_the_cells'_order": false, "rates": {"about": "log₁₀ of the rate a second of such a move, from each method's mean barrier, with an assumed prefactor of 10¹³ a second, no field, and the film and the charge unchanged. An error of 0.2 eV is 1.5 powers of ten at 400 °C.", "100 °C": {"r²SCAN": -26.8, "r²SCAN+rVV10": -26.8, "PBEsol": -25.1, "HSE06": -23.7, "DD-PBE0": -23.6, "r²SCAN's_slowest_and_fastest_cells": [-34.6, -15.1]}, "400 °C": {"r²SCAN": -9.1, "r²SCAN+rVV10": -9.1, "PBEsol": -8.1, "HSE06": -7.4, "DD-PBE0": -7.3, "r²SCAN's_slowest_and_fastest_cells": [-13.4, -2.6]}}, "by_cell": {"cell 1": {"search": "7 paths that a learned potential proposed, 1004 pulls (367 of them drawing together atoms of the film that had lost a bond) and 22 bands met 466 sites and 57 converged saddles, in 64,731 force calls, of which the last 492 gained little or nothing.", "r²SCAN": {"lowest_site": {"film's_bonds_changed": {"broken": {"B–N": 10}, "made": {"B–N": 10}}, "neighbours_Å": "N 1.82, N 1.99, N 2.10, N 2.21, N 2.39", "guest's_Bader_charge_e": 2.09, "cell's_moment_μB": 0, "lowest_empty_level": {"over_the_film's_valence_edge_eV": 1.72, "share_on_the_guest": 0.7}, "film's_strain_energy_eV": 7.42, "atoms_within_3.6_Å_of_the_guest_xyz": "N -1.35 -1.21 -0.02; N 1.21 -0.98 1.24; N 0.36 -0.09 -2.06; N -0.57 1.45 1.56; N -1.16 1.68 -1.25; B 2.48 -0.62 0.67; B -0.21 1.18 -2.36; B -2.55 -0.97 -0.74; B 0.19 2.64 1.19; N 2.83 0.85 0.58; B 0.78 -2.07 2.10; B -1.59 -1.12 2.42; B -2.26 -1.91 1.05; B -2.55 1.26 -1.49; B -1.71 1.35 2.39; B 0.32 -1.08 -3.14; N -2.83 -0.13 -1.83; N -0.56 -2.05 2.63; B -0.93 3.13 -0.97"}, "highest_top": {"distance_from_the_lowest_site_Å": 9.9, "film's_bonds_changed_since_then": {"broken": {"B–N": 1}, "made": {"B–N": 2}}, "neighbours_Å": "N 2.00, B 2.05, N 2.14, N 2.18, N 2.29, N 2.72", "guest's_Bader_charge_e": 1.49, "cell's_moment_μB": 2.0, "guest's_Hirshfeld_moment_μB": 1.48, "highest_filled_level": {"over_the_film's_valence_edge_eV": 1.0, "share_on_the_guest": 0.76}, "lowest_empty_level": {"over_the_film's_valence_edge_eV": 2.14, "share_on_the_guest": 0.57}, "film's_strain_energy_eV": 1.71, "atoms_within_3.6_Å_of_the_guest_xyz": "N -2.00 0.19 0.03; B -1.50 0.77 -1.17; N 0.49 1.27 1.66; N -0.74 -0.27 -2.03; N 2.27 0.10 0.31; B 2.06 -1.28 0.89; B -0.81 0.89 2.33; B 0.55 0.01 -2.62; N -0.95 2.19 -1.24; N 1.09 -1.54 1.97; B 2.19 1.08 1.51; B 0.71 2.62 1.28; B -2.89 -0.83 0.42; B 2.82 0.70 -0.89; N 1.00 1.33 -2.58; B 0.56 -0.66 3.04; N -0.83 -0.36 3.06; B -1.32 -1.52 -2.53; B 0.00 2.39 -2.35; N -2.43 -2.21 0.68; B -1.22 3.28 -0.23"}, "hops": [{"top_eV": 0.96, "neighbours_at_the_top_Å": "N 2.04, N 2.06, N 2.11", "next_site_eV": 0.58, "neighbours_there_Å": "N 2.06, N 2.11, B 2.33, N 2.36, N 2.42, N 2.43, N 2.46", "guest_moves_Å": 1.7, "film's_largest_move_Å": 0.9}, {"top_eV": 2.11, "neighbours_at_the_top_Å": "N 1.96, N 2.14, N 2.16, B 2.19", "next_site_eV": 1.7, "neighbours_there_Å": "N 1.82, B 2.15, N 2.23, N 2.43, N 2.52", "guest_moves_Å": 2.4, "film's_largest_move_Å": 1.3}, {"top_eV": 2.85, "neighbours_at_the_top_Å": "N 1.94, B 2.14, N 2.29, N 2.31, B 2.34, N 2.51", "next_site_eV": 1.07, "neighbours_there_Å": "N 1.97, N 1.98, N 2.14, B 2.21, N 2.26, N 2.29, B 2.35", "guest_moves_Å": 3.8, "film's_largest_move_Å": 0.3, "lesser_sites_passed": 2}, {"top_eV": 2.69, "neighbours_at_the_top_Å": "N 1.90, N 1.98, N 2.05, N 2.09, B 2.10, N 2.72, N 2.84", "next_site_eV": 2.03, "neighbours_there_Å": "N 1.92, N 1.99, N 2.06, B 2.09, N 2.18, N 2.35, N 2.43", "guest_moves_Å": 1.9, "film's_largest_move_Å": 0.8, "lesser_sites_passed": 1}, {"top_eV": 2.9, "neighbours_at_the_top_Å": "N 2.07, N 2.09, N 2.11, N 2.16, N 2.52, B 2.89", "next_site_eV": 1.99, "neighbours_there_Å": "N 1.96, B 2.03, N 2.07, N 2.29, N 2.30", "guest_moves_Å": 1.4, "film's_largest_move_Å": 0.8, "lesser_sites_passed": 1}, {"top_eV": 3.26, "neighbours_at_the_top_Å": "N 2.00, B 2.05, N 2.14, N 2.18, N 2.29, N 2.72", "next_site_eV": 3.43, "neighbours_there_Å": "N 2.03, N 2.06, B 2.12, N 2.17, N 2.29, N 2.54, B 2.69", "guest_moves_Å": 1.8, "film's_largest_move_Å": 0.3, "lesser_sites_passed": 1}], "film's_bonds_changed_at_the_end": {"broken": {"B–N": 1}, "made": {"B–N": 2}}, "lasting_change_in_the_film_eV": 0.0}}, "cell 2": {"search": "7 paths that a learned potential proposed, 379 pulls (60 of them drawing together atoms of the film that had lost a bond) and 9 bands met 163 sites and 40 converged saddles, in 22,751 force calls, of which the last 3,986 gained little or nothing.", "r²SCAN": {"lowest_site": {"film's_bonds_changed": {"broken": {"B–N": 4}, "made": {"B–B": 1, "B–N": 3}}, "guest's_Bader_charge_e": 1.52, "cell's_moment_μB": 2.0, "guest's_Hirshfeld_moment_μB": 1.61, "highest_filled_level": {"over_the_film's_valence_edge_eV": 0.97, "share_on_the_guest": 0.75}, "lowest_empty_level": {"over_the_film's_valence_edge_eV": 2.35, "share_on_the_guest": 0.66}, "film's_strain_energy_eV": 0.48, "atoms_within_3.6_Å_of_the_guest_xyz": "N 1.19 -1.42 0.95; N -1.09 -1.28 1.45; B -0.21 0.43 -2.26; N -0.83 1.18 1.90; N -1.60 0.58 -1.81; B -0.73 -0.20 2.39; N 0.40 -0.86 -2.36; B 0.10 -2.13 1.47; N 0.63 1.58 -2.31; B 1.86 -0.93 -2.16; B 0.37 2.06 2.20; B -2.52 -0.58 -1.98; B 2.41 -2.05 1.23; B -2.41 -1.87 1.53; N 1.38 1.32 2.85; B -2.20 1.97 -1.79; N 2.70 0.26 -2.21"}, "highest_top": {"distance_from_the_lowest_site_Å": 8.2, "film's_bonds_changed_since_then": {"made": {"B–N": 1}}, "neighbours_Å": "N 2.10, N 2.22, N 2.26", "guest's_Bader_charge_e": 1.49, "cell's_moment_μB": 2.0, "guest's_Hirshfeld_moment_μB": 1.73, "lowest_empty_level": {"over_the_film's_valence_edge_eV": 1.1, "share_on_the_guest": 0.74}, "film's_strain_energy_eV": 0.6, "atoms_within_3.6_Å_of_the_guest_xyz": "N 1.23 0.40 -1.66; N -0.35 2.05 -0.79; N -0.65 -2.12 0.43; B 0.42 1.57 -1.97; B 0.77 -2.36 0.67; B -1.84 1.81 -0.74; B -1.47 -1.86 1.62; B 1.07 -0.57 -2.77; N 1.30 -1.96 1.92; B 2.74 0.73 -1.60; B 0.28 3.28 -0.23; N 1.64 -2.93 -0.33; N -2.46 1.30 -1.97; B 0.48 -1.55 3.02; N 3.40 0.15 -0.53; N 1.23 -1.96 -2.63; N -0.94 -1.70 2.93; N -2.54 2.44 0.36"}, "hops": [{"top_eV": 0.69, "top_is": "the highest point of a pull or a band, as no saddle converged", "neighbours_at_the_top_Å": "N 1.98, N 2.06, N 2.18, B 2.29, N 2.48", "next_site_eV": 0.1, "neighbours_there_Å": "N 1.98, N 2.18, N 2.32, N 2.38, N 2.44, N 2.52", "guest_moves_Å": 2.1, "film's_largest_move_Å": 0.4, "lesser_sites_passed": 1}, {"top_eV": 2.06, "neighbours_at_the_top_Å": "N 2.11, N 2.13, N 2.15, B 2.27, N 2.39, B 2.87", "next_site_eV": 1.34, "neighbours_there_Å": "N 2.13, N 2.21, N 2.32, N 2.38, N 2.41", "guest_moves_Å": 4.2, "film's_largest_move_Å": 0.4, "lesser_sites_passed": 2}, {"top_eV": 1.6, "neighbours_at_the_top_Å": "N 2.12, N 2.30, B 2.36, N 2.41, N 2.43, N 2.90", "next_site_eV": 0.43, "neighbours_there_Å": "N 2.22, N 2.30, N 2.35, N 2.43, N 2.64, B 2.76", "guest_moves_Å": 2.5, "film's_largest_move_Å": 0.3}, {"top_eV": 1.23, "neighbours_at_the_top_Å": "N 2.05, N 2.21, N 2.33, B 2.47, N 2.52, N 2.56", "next_site_eV": 0.77, "neighbours_there_Å": "N 2.05, N 2.19, N 2.32, B 2.45, N 2.50, N 2.53", "guest_moves_Å": 1.1, "film's_largest_move_Å": 1.0, "lesser_sites_passed": 1}, {"top_eV": 1.17, "top_is": "the highest point of a pull or a band, as no saddle converged", "neighbours_at_the_top_Å": "N 2.16, N 2.24, N 2.34, B 2.38, N 2.73", "next_site_eV": 0.3, "neighbours_there_Å": "N 2.23, N 2.25, N 2.33, N 2.38, N 2.75, B 2.78", "guest_moves_Å": 1.1, "film's_largest_move_Å": 0.4}, {"neighbours_at_the_top_Å": "N 2.10, N 2.22, N 2.26", "next_site_eV": 0.77, "neighbours_there_Å": "N 2.06, N 2.24, N 2.33, N 2.41, N 2.53", "guest_moves_Å": 4.1, "film's_largest_move_Å": 0.3}], "film's_bonds_changed_at_the_end": {"made": {"B–N": 1}}, "lasting_change_in_the_film_eV": -0.35}}, "cell 3": {"search": "9 paths that a learned potential proposed, 403 pulls (136 of them drawing together atoms of the film that had lost a bond) and 20 bands met 240 sites and 47 converged saddles, in 30,178 force calls, of which the last 7,905 gained little or nothing.", "r²SCAN": {"lowest_site": {"film's_bonds_changed": {"broken": {"B–N": 9}, "made": {"B–N": 10, "B–B": 1}}, "neighbours_Å": "N 2.00, N 2.04, B 2.16, N 2.26, N 2.39, N 2.41, N 2.50", "guest's_Bader_charge_e": 1.84, "cell's_moment_μB": 0, "highest_filled_level": {"over_the_film's_valence_edge_eV": 0.29, "share_on_the_guest": 0.32}, "lowest_empty_level": {"over_the_film's_valence_edge_eV": 1.89, "share_on_the_guest": 0.67}, "film's_strain_energy_eV": 3.77, "atoms_within_3.6_Å_of_the_guest_xyz": "N -0.08 0.71 1.86; N 1.03 -0.45 -1.70; B 1.56 -1.27 0.79; N -0.91 1.85 -0.91; N 0.35 -2.06 1.15; N 1.35 1.94 0.43; B 1.23 1.28 1.73; N -0.86 -2.06 -1.14; B 0.20 -1.51 -2.06; B -0.36 -2.79 0.05; B 0.25 2.81 -0.23; B -2.32 1.83 -0.71; B -0.63 0.28 3.07; N -2.81 1.61 0.64; N 2.93 -1.48 0.63; B -0.54 2.51 -2.15; B -0.50 -2.37 2.40; B 2.27 -0.63 -2.54; B 2.72 2.18 0.05; B -2.55 -1.23 2.17"}, "highest_top": {"distance_from_the_lowest_site_Å": 2.9, "film's_bonds_changed_since_then": {"broken": {"B–N": 3}, "made": {"B–N": 4}}, "neighbours_Å": "N 2.01, N 2.15, N 2.19, B 2.26, N 2.32", "guest's_Bader_charge_e": 1.52, "cell's_moment_μB": 2.0, "guest's_Hirshfeld_moment_μB": 1.47, "highest_filled_level": {"over_the_film's_valence_edge_eV": 0.96, "share_on_the_guest": 0.74}, "film's_strain_energy_eV": 2.55, "atoms_within_3.6_Å_of_the_guest_xyz": "N -1.90 -0.66 -0.03; N -1.05 0.57 1.79; N 1.92 -0.80 -0.68; B 0.80 -1.52 -1.47; N -0.15 -2.24 -0.60; B -1.60 -2.02 -0.23; B -2.25 -0.21 1.29; B 2.20 -1.52 0.63; B -0.05 0.10 2.78; B 0.45 -2.82 0.62; B -1.01 2.07 1.90; N 0.57 -1.08 -2.80; N -0.30 2.96 1.08; B 0.19 3.15 -0.30; N 0.44 -1.24 2.91; B 3.06 -0.18 -1.48; N 2.71 -0.94 1.86; N 1.89 -2.94 0.62"}, "hops": [{"top_eV": 2.43, "top_is": "the highest point of a pull or a band, as no saddle converged", "neighbours_at_the_top_Å": "N 1.88, N 2.00, N 2.15, N 2.24, B 2.25, B 2.29, N 2.79", "next_site_eV": 0.35, "neighbours_there_Å": "N 1.82, N 2.12, N 2.26, N 2.29, B 2.36, N 2.36, B 2.37", "guest_moves_Å": 2.8, "film's_largest_move_Å": 0.9, "lesser_sites_passed": 1}, {"top_eV": 2.28, "neighbours_at_the_top_Å": "N 1.77, B 2.03, N 2.17, N 2.29, B 2.47", "next_site_eV": 1.05, "neighbours_there_Å": "N 1.79, N 2.02, N 2.31, N 2.34, N 2.53", "guest_moves_Å": 2.2, "film's_largest_move_Å": 0.4}, {"top_eV": 3.52, "neighbours_at_the_top_Å": "N 2.01, N 2.15, N 2.19, B 2.26, N 2.32", "next_site_eV": 2.55, "neighbours_there_Å": "N 1.96, N 2.01, B 2.06, N 2.20, N 2.24, B 2.32, N 2.33", "guest_moves_Å": 4.6, "film's_largest_move_Å": 1.0, "lesser_sites_passed": 6}, {"top_eV": 3.16, "neighbours_at_the_top_Å": "N 1.87, B 2.03, N 2.04, N 2.09, B 2.14, B 2.17, N 2.25, N 2.33, B 2.44", "next_site_eV": 0.89, "neighbours_there_Å": "N 2.02, N 2.02, N 2.12, N 2.18, B 2.18, N 2.33, N 2.65", "guest_moves_Å": 3.2, "film's_largest_move_Å": 0.6, "lesser_sites_passed": 4}, {"top_eV": 2.35, "top_is": "the highest point of a pull or a band, as no saddle converged", "neighbours_at_the_top_Å": "N 2.01, N 2.02, N 2.13, N 2.14, B 2.24, N 2.32, N 2.59", "next_site_eV": 1.0, "neighbours_there_Å": "N 1.99, N 2.03, N 2.05, N 2.19, B 2.24, N 2.43", "guest_moves_Å": 0.1, "film's_largest_move_Å": 0.5}, {"top_eV": 3.03, "top_is": "the highest point of a pull or a band, as no saddle converged", "neighbours_at_the_top_Å": "N 1.94, B 2.11, N 2.17, N 2.19, B 2.32, N 2.33", "next_site_eV": 2.42, "neighbours_there_Å": "N 1.85, N 2.01, N 2.10, N 2.16, B 2.30", "guest_moves_Å": 3.0, "film's_largest_move_Å": 0.7, "lesser_sites_passed": 3}], "film's_bonds_changed_at_the_end": {"broken": {"B–N": 3}, "made": {"B–N": 3}}, "lasting_change_in_the_film_eV": -0.18}}}, "doubts": ["Some of these results are doubtful; see the notes after them."], "notes_on_the_results": {"doubts": ["At the highest top in cell 1, the state in r²SCAN, r²SCAN+rVV10, PBEsol, HSE06 and DD-PBE0 has a moment of about 2 μB, but the structure was found with 0.", "In cell 1 the single points put the barrier far from the search's own, so an electronic state probably differs.", "At the lowest site in cell 1, the guest binds to or undoes a flaw of the cell's own (B with 4 bonds), which may hold some of the charge, and may be rarer in a real film.", "The search in cell 1 was still finding lower chains or sites near its end.", "At the highest top in cell 3, the state in r²SCAN, r²SCAN+rVV10, HSE06 and DD-PBE0 has a moment of about 2 μB, but the structure was found with 0."]}, "run_times": ["further relaxations at one charge, in r²SCAN at the searches' cutoff, in our DFT code, 3 runs (133 atoms): 100 to 151 s each on one H100.", "a stretch of the search for hops, in r²SCAN at the searches' cutoff, in our DFT code, 7 runs (133 atoms): 374 to 3,973 s each on one H100.", "searches for saddles and their ends with a learned potential, and not DFT, 6 runs (133 atoms): 570 to 930 s each on one shared H100.", "saddles from proposed paths, in r²SCAN at the searches' cutoff, in our DFT code, 3 runs (133 atoms): 337 to 530 s each on one H100.", "bands that could complete a lower chain, in r²SCAN at the searches' cutoff, in our DFT code, 2 runs (133 atoms): 29 to 106 s each on one H100.", "single points in r²SCAN, with the search for lower states, in our DFT code, 12 runs (132 to 133 atoms): 99 to 1,462 s each on 8 vCPUs (AMD EPYC 9755).", "single points in r²SCAN, then r²SCAN+rVV10, then PBEsol, with the search for lower states, in our DFT code, 7 runs (133 atoms): 173 to 399 s each on 8 vCPUs (AMD EPYC 9755).", "single points in HSE06, then DD-PBE0, with the search for lower states, in our DFT code, 7 runs (133 atoms): 30 to 54 s each on one H100.", "relaxations of the film with the guest taken out, in r²SCAN at the searches' cutoff, in our DFT code, 3 runs (132 atoms): 376 to 709 s each on 4 vCPUs (AMD EPYC 9755)."]}